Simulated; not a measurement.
{"formula": "Fe2Ni5Ir2", "space_group": "C2/m", "property": "plasma frequency and Fermi velocity", "method": {"name": "r²SCAN", "program": "The DFT code and BoltzTraP2 26.3.1", "known_error": "In our tests on 28 metals, its plasma frequencies missed the measured ones by 13% in the median and were mostly too high, most of all in the magnets Fe and FeSn, at 1.7 and 2.6 times the measured."}, "notes": ["BoltzTraP2 interpolated the bands from 598 irreducible k-points. The sums over the Fermi surface are at 300 K, without spin–orbit coupling. The plasma frequency is Drude's, unscreened. All electrons are taken to have one mean free path λ, which isn't calculated. Correlations that make electrons heavier are left out.", "These are the figures of the magnetic order that is given, and can change much with that order.", "The remaining notes are on the crystal's structure and ground state.", "r²SCAN puts the magnetic metals Cr, Fe and Co too low in energy beside many of their compounds, so one that has been made can seem unstable, most of all where that element is among its competing phases.", "r²SCAN can give a metal moments that are too large, or that the real one lacks, and can choose the wrong order."], "values": {"plasma_frequency_eV": 4.43, "rms_fermi_velocity_1e5_m_per_s": 3.22, "resistivity_times_mean_free_path_1e-16_ohm_m2": 9.78, "lowest_plasma_frequency_eV": 3.16, "highest_plasma_frequency_eV": 5.54, "resistivity_times_mean_free_path_along_best_axis_1e-16_ohm_m2": 5.84, "resistivity_times_mean_free_path_along_worst_axis_1e-16_ohm_m2": 19.0, "spin_polarisation_of_current_percent": 37}, "structure": {"cell": {"a": 13.275, "b": 2.617, "c": 6.342, "beta": 103.59}, "sites": [["Fe", "4i", 0.3439, 0, 0.0073], ["Ni", "2a", 0, 0, 0], ["Ni", "4i", 0.0713, 0, 0.6661], ["Ni", "4i", 0.4135, 0, 0.672], ["Ir", "4i", 0.2582, 0, 0.3231]], "relaxed_in": "r²SCAN", "starting_structure": "a calculated one from the Alexandria database"}, "ground_state": {"method": "r²SCAN", "program": "dft", "energy_above_hull_meV_per_atom": 94, "magnetic_order": "ferromagnetic"}, "notes_on_the_results": {"notes": ["The plasma frequency is 5.54 eV along b, 4.25 along a and 3.16 normal to the ab plane, with a root mean square of 4.43.", "The resistivity times λ is 5.84 × 10⁻¹⁶ Ω m² along b, 12.1 along a and 19.0 normal to the ab plane, with a harmonic mean of 9.78.", "The mean plasma frequency is 3.66 eV for the majority spin and 2.49 eV for the minority spin, which add in squares. In these sums the two spins have 0.21 and 0.65 states per eV and atom, with root-mean-square velocities of 5.36 and 2.09 × 10⁵ m/s. With one relaxation time, the current's spin polarisation is 37%, in favour of the majority spin."]}, "run_times": {"this_property": ["r²SCAN single point with band energies, 4 runs (9 atoms, 960 k-points, spin-polarised): from 17 s to 37 s (both of those: bands at 299 k-points) on 16 vCPUs, summing to 98 s.", "BoltzTraP2, band interpolation and Boltzmann transport, 2 runs (9 atoms, 21 bands): 14 s (205 irreducible k-points) and 16 s (598 irreducible k-points) on 4 vCPUs (Intel Xeon).", "Together these used 28 vCPU-minutes."]}}